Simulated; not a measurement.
{"formula": "La6P2N", "space_group": "P2_1/c", "property": "orbital make-up of the electronic states", "method": {"name": "r²SCAN+rVV10, with Löwdin's projections of the states", "program": "our DFT code", "known_error": "In our tests on 61 crystals, our DFT code and VASP agreed within 0.05 eV on a centre and 1 point on a share nine times in ten, but another choice of orbitals often changes a share by 10 to 60% of itself, and typically moves a centre by 0.1 eV, or by 0.3 for an early metal's d and 0.7 for a metal's p."}, "notes": ["Our DFT code projects the states on free atoms' orbitals, made orthogonal by Löwdin's method, and our own script averages over energy, so counts and shares are approximate.", "A shell's centre is the mean energy of the middle 80% of its filled states, over all its element's atoms, and its marks are the means around their 10% and 90% points. Its count includes its share of the bonds, so a formally empty shell has one too.", "What a shell has below the lowest energy that is counted, as in the 2s bands of N, O and F, is left out, so its count can be short.", "Energies are from the Fermi level, and states are counted down to −12 eV. A shell may have gaps between its marks, so its centre is a mean and needn't be a level. Weight in a distant band can pull a mark far out, and the centre too.", "Densities of states are of both spins, and are converged to about 5%, except beside narrow peaks and in dips. Those at the Fermi level are averaged over about 0.1 eV, so beside a steep edge they take in its tail.", "The rest of the states lies in shells that aren't named, such as most elements' outer s, or in no orbital, as between the atoms. Most metals' empty p shells aren't projected on, so their neighbours' counts and shares take in part of that weight.", "The d shell of La is wide enough to take in part of the neighbours' states, so its weight in the filled states and at the Fermi level can be too high.", "The f shell of La is empty in the free atom, so its count is mixed in from other states, and its weight in the filled states and at the Fermi level depends much on the projection.", "The remaining notes are on the crystal's structure and ground state.", "r²SCAN+rVV10 can give a metal moments that are too large, or that the real one lacks, and can choose the wrong order."], "caution": "The crystal's structure or ground state is in some doubt; see the notes after the results.", "values": {"filled_shells": {"La 5d": {"electrons_per_atom": 2.0, "centre_eV": -1.72, "lower_mark_eV": -4.7, "upper_mark_eV": -0.2}, "La 4f": {"electrons_per_atom": 0.2, "centre_eV": -1.71, "lower_mark_eV": -3.7, "upper_mark_eV": -0.2}, "P 3p": {"electrons_per_atom": 3.7, "centre_eV": -2.81, "lower_mark_eV": -3.6, "upper_mark_eV": -2.0}, "N 2p": {"electrons_per_atom": 3.9, "centre_eV": -3.24, "lower_mark_eV": -3.7, "upper_mark_eV": -2.3}}, "states_at_the_fermi_level_per_eV_per_atom": 0.72, "mean_states_per_eV_per_atom_in_ranges_from_the_fermi_level": {"−1.5 to 0 eV": 0.66, "−0.3 to 0 eV": 0.83, "0 to 0.3 eV": 0.69, "0 to 1.5 eV": 0.98}, "shares_at_the_fermi_level_percent": {"La 5d": 77, "La 4f": 7, "P 3p": 3, "N 2p": 2, "the rest": 11}, "states_at_the_fermi_level_per_eV_per_atom_of_its_element": {"La 5d": 0.83, "La 4f": 0.08, "P 3p": 0.097, "N 2p": 0.1}}, "structure": {"cell": {"a": 6.608, "b": 7.705, "c": 11.54, "beta": 122.87}, "sites": [["La", "4e", 0.1028, 0.0356, 0.244], ["La", "4e", 0.1965, 0.7032, 0.0565], ["La", "4e", 0.3852, 0.174, 0.0478], ["P", "4e", 0.3219, 0.118, 0.7524], ["N", "2a", 0, 0, 0]], "relaxed_in": "r²SCAN+rVV10", "starting_structure": "a calculated one from the Alexandria database"}, "ground_state": {"method": "r²SCAN+rVV10", "program": "our DFT code", "energy_above_hull_meV_per_atom": 44, "magnetic_order": "ferromagnetic", "kind_of_order_is_decided_in_this_method": false}, "notes_on_the_results": {"notes": ["Within 1.5 eV of the Fermi level the density of states, per eV and atom and averaged over about 0.1 eV, is highest (1.31) at the upper end of that range. Within 1.5 eV of the Fermi level it is lowest (0.026) at the lower end of that range.", "The remaining notes are on the crystal's structure and ground state.", "The magnetic order is undecided, since no order with opposed spins was tried."]}, "run_times": {"this_property": ["Our DFT code, r²SCAN+rVV10 single point with density of states, 2 runs (18 atoms, 120 k-points, 630-point k-mesh for the density of states, spin-polarised): 4.1 to 5.5 min each on 16 vCPUs (AMD EPYC)."]}}